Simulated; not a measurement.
{"defect": "In in place of Al", "place": "1.4 Å into the amorphous Al₂O₃ from interface 2, amorphous InGaZnO₄ over amorphous Al₂O₃", "stack": "amorphous Al₂O₃ on amorphous InGaZnO₄", "series": ["In on the Al site of amorphous Al₂O₃ in a stack of amorphous Al₂O₃ on amorphous InGaZnO₄, by its depth at interface 2, amorphous InGaZnO₄ over amorphous Al₂O₃"], "model": "The clean cell has 270 atoms and is 11.0 × 11.0 Å in the plane. It repeats 14 Å of amorphous InGaZnO₄ and 11 Å of amorphous Al₂O₃, with no vacuum. The periodic stack has 14 Å of amorphous InGaZnO₄ and 11 Å of amorphous Al₂O₃, with two abrupt interfaces and no hydrogen. Both glasses were melted and quenched together, with walls to keep their cations from mixing, on the learned potential NEP89, and then annealed on the learned potential PET-MAD, while a restraint kept the layers from polarising along the normal. This one was chosen from 8 that r²SCAN relaxed, by their energies, gaps, built-in fields and odd coordinations. r²SCAN aged it by keeping whichever of 630 local disturbances lowered it, and relaxed its atoms and its period at a fixed area. The disorder of so small a cell leaves a built-in field of about 0.4 V/nm in the amorphous InGaZnO₄, in r²SCAN. It is one model of many possible local structures.", "method": "Plane-wave PAW DFT in our DFT code, with waves that fade out about a cutoff of 510 eV and end at 561, the one k-point (¼, ¼, ¼) and 0.01 eV of Gaussian smearing. The meta-GGA r²SCAN and the screened hybrid HSE06 each relaxed all the atoms, at a fixed lattice. The learned potential PET-MAD, which knows no charge, relaxed 44 starts near this site and proposed 10 forms. Rough neutral single points, and then the relaxed states' orbitals, suggested which charges could be stable with the Fermi level between about -0.1 and 4.2 eV on HSE06's scale below. No charge past ±4 was tried, nor past ±2 in a cell that differs from the clean one only by an O atom or an added H. r²SCAN relaxed the likeliest forms, and some that were built by rule, with the charge 0 or −1. In each charge that it held, it also relaxed any new form among the lowest two that another learned potential found from those forms and 32 or more distortions. That search had two rounds, whose starts and forms are counted together, repeats included. The second had more and other distortions, and handed up to twice as many forms to r²SCAN. HSE06 relaxed the lowest of them and further starts, with the charge 0 or −1. Each charge's lowest state was then solved again, in every functional, with a free spin and a search for lower electronic states. A charge counts only if it stays at the defect. Its periodic images are removed by this study's own solution of Komsa and Pasquarello's model, with a Gaussian charge and a fitted dipole between layers of calculated permittivity, lined up at the far atoms. As a check, HSE06 relaxed each state again in a cell of twice the area, without that search. A layer's band edges are calculated apart, in the same functional on a k-mesh, and lined up by the potential at its inner atoms. They are the bulk material's, and lack a thin layer's confinement, though a monolayer's are those of the lone sheet. A crystal's have r²SCAN's shift from spin–orbit coupling, which nothing else has, and a glass's lie in the tails of its bands. No energy has vibrations or temperature.", "known_errors": "Against 10 measured levels of dangling bonds at Si and SiC under SiO₂, HSE06 was 0.58 eV off on average (28% of the gap). That failed our check, as it did no better between like cases than predicting no change. On Si its +1/0 levels were on average 0.31 eV too low (28%), and its 0/−1 levels 0.13 eV too high (12%). On SiC those of a C adatom over a second-layer C, which may not be the measured centre, were 2.01 eV too high (62%). Against 46 measured levels of main-group defects in bulk crystals, placed in the middle of such stacks' channels, HSE06 gave a value for 43, and was 0.13 eV off on average (7% of the gap). That missed our marks, but beat predicting no change between like cases. Against 24 measured levels of transition metals placed likewise, HSE06 was 0.18 eV off on average (13% of the gap). That passed our check. Against 9 measured levels in insulators, which are less surely assigned, HSE06 gave a value for 7, and was 0.54 eV off on average (8% of the insulator's calculated gap), mostly too low. That missed our marks, but beat predicting no change between like cases. Against 36 measured valence offsets at insulators, HSE06 was 0.73 eV off on average (36% of their size), mostly too low. That missed our marks, but beat predicting no change between like cases. HSE06's isotropic hyperfine couplings were a median of 22% from 9 measured ones. That missed our marks, but beat predicting no change between like cases. This stack's HSE06 barrier for holes from amorphous InGaZnO₄ into amorphous Al₂O₃, as a mean over its interfaces, is 1.21 eV (127%) under one laboratory's measurement, and has the opposite sign, so which side's band edge is the higher is probably wrong here. A 4×4 k-mesh moved r²SCAN's formation energies of seven defects by up to 0.03 eV (about 1%) in a stack on Si that is 12 Å wide, and a Si vacancy's by 0.18 eV (about 5%) in one of 11 Å. The search for forms had one round unless the method says two, and it can miss a lower one, above all in a glass. After one round, a harder search put some charge over 0.1 eV lower in r²SCAN in 18 of 70 random defects, by 0.55 eV on average (19% of those formation energies) and up to 1.3. After two, a third round did so in 8 of 50 others, by 0.47 eV on average (23% of those formation energies) and up to 1.0. A state with fewer than two unpaired electrons had our DFT code's light search for lower electronic states, and its standard one lowered none of 180 such states. In 139 defects, VASP's r²SCAN levels on the same structures differed by 0.02 eV on average (0.8% of the first layer's HSE06 gap).", "notes": ["None of the other charges that were tried gave HSE06 a deep level in that range. This cell can't show a shallow level.", "The defect may have further levels in its own layer's wider gap, since a charge whose orbital lies in the bands of amorphous InGaZnO₄ can't be kept on it here.", "In HSE06 the valence band of amorphous Al₂O₃ reaches into the gap of amorphous InGaZnO₄, to 0.18 eV, so a level or a Fermi level under that lies in that band."], "conventions": "Edges, levels and orbitals count from each functional's own valence edge of amorphous InGaZnO₄, where that layer comes nearest to the defect. A formation energy has the Fermi level there, and exchanges atoms with tetragonal In and fcc Al. A solid element has its r²SCAN structure, a dense k-mesh, and no spin unless it's Cr, Mn, Fe, Co or Ni. A hybrid's energy for a metal is a doubtful zero, as the program often warned there of an unstable state, and its search lowered Co and Ni by 0.1 to 0.3 eV an atom. Atoms keep their numbers in the clean stack. The near atoms' places count from the defect's centre, with z across the layers. Each is at its periodic image nearest that, so a bond may cross the cell's edge. An IAO charge is an atom's charge in our DFT code's intrinsic atomic orbitals.", "the_site_in_the_clean_stack_in_HSE06": {"atoms": [{"atom": "Al170", "bonds_angstrom": ["O 1.725", "O 1.746", "O 1.757", "O 1.832"], "bond_angles_degrees": [95.8, 97.7, 97.9, 112.1, 122.3, 133.0], "iao_charge": 1.29}]}, "band_edges_eV": {"HSE06": {"amorphous InGaZnO₄": {"valence": 0.0, "conduction": 2.62}, "amorphous Al₂O₃": {"valence": 0.18, "conduction": 5.62}}, "HISS": {"amorphous InGaZnO₄": {"valence": 0.0, "conduction": 3.55}, "amorphous Al₂O₃": {"valence": 0.11, "conduction": 6.62}}, "TASK": {"amorphous InGaZnO₄": {"valence": 0.0, "conduction": 2.47}, "amorphous Al₂O₃": {"valence": 0.08, "conduction": 6.2}}, "r²SCAN": {"amorphous InGaZnO₄": {"valence": 0.0, "conduction": 1.51}, "amorphous Al₂O₃": {"valence": 0.15, "conduction": 4.52}}}, "lowest held charges as the Fermi level rises through the gap of amorphous InGaZnO₄": {"HSE06": ["0"], "HISS": ["0"], "TASK": ["0"], "r²SCAN": ["0"]}, "charge_states": [{"charge": "0", "formation_energy_eV": {"HSE06": 4.46, "HISS": 4.59, "r²SCAN": 4.26}, "in_HSE06": {"net_spin_moment_mu_B": 0, "atoms": [{"atom": "In271", "bonds_angstrom": {"O269": 2.002, "O69": 2.011, "O252": 2.122, "O97": 2.146, "O222": 2.21}, "iao_charge": 1.26}, {"atom": "Al165", "bonds_angstrom": {"O212": 1.715, "O244": 1.774, "O251": 1.81, "O97": 1.861}, "bond_angles_degrees": [85.4, 103.2, 104.4, 109.1, 120.2, 131.6], "iao_charge": 1.37, "iao_charge_in_the_clean_stack": 1.35}, {"atom": "O222", "bonds_angstrom": {"Al177": 1.734, "Al162": 1.847, "In271": 2.21}, "bond_angles_degrees": [94.7, 128.8, 130.2], "iao_charge": -0.89, "iao_charge_in_the_clean_stack": -0.91}], "new_bonds_angstrom": {"O69–In271": 2.01, "O97–In271": 2.15, "Al162–O239": 2.11, "O222–In271": 2.21, "O252–In271": 2.12, "O269–In271": 2.0}, "broken_bonds_angstrom": {"Al165–O222": 2.73}, "largest_move_of_a_host_atom_angstrom": {"within 5 Å": 0.61, "beyond": 0.17}, "included_correction_for_periodic_images_eV": 0.0, "near_atoms_angstrom": {"In271": [0.0, 0.0, 0.0], "O269": [0.49, -0.28, -1.92], "O69": [1.28, 1.02, 1.16], "O252": [0.53, -1.69, 1.17], "O97": [-1.94, -0.9, -0.18], "O222": [-0.98, 1.67, -1.07], "Al162": [-0.05, 1.39, -2.65], "Al165": [-2.43, -0.47, -1.93], "O93": [-1.89, 0.89, 2.4], "In27": [2.56, -0.46, 1.95], "In26": [0.04, 1.83, 2.71], "Ga9": [-2.76, -0.64, 1.67], "Zn51": [-0.15, -1.43, 3.02], "Al144": [1.38, -1.43, -2.83], "O123": [1.75, 1.97, -2.27], "O214": [-0.75, 3.33, 1.05], "O212": [-1.58, 0.31, -3.19], "Al177": [-1.68, 3.13, -0.46], "O251": [-2.88, -2.22, -2.07], "O244": [-3.99, 0.38, -1.9]}}, "change of HSE06's formation energy in a cell of twice the area, eV": 0.0, "higher_forms_without_the_electronic_search": {"HSE06": [{"eV_higher": 0.06, "net_spin_moment_mu_B": 0, "new_bonds_angstrom": {"Zn48–O67": 2.09, "O69–In271": 2.06, "O93–In271": 2.22, "O97–In271": 2.21, "Al162–O239": 2.18, "O222–In271": 2.21, "O252–In271": 2.16, "O269–In271": 2.05}, "broken_bonds_angstrom": {"Zn48–O93": 3.28, "Al165–O222": 2.82}}], "r²SCAN": [{"eV_higher": 0.07, "net_spin_moment_mu_B": 0, "new_bonds_angstrom": {"O69–In271": 2.07, "O93–In271": 2.23, "O97–In271": 2.19, "O222–In271": 2.22, "O252–In271": 2.15, "O269–In271": 2.05}, "broken_bonds_angstrom": {"Zn48–O93": 3.2, "Al165–O222": 2.78}}]}}], "to_add_to_HSE06's_formation_energies_eV": {"with Al from amorphous Al₂O₃ that is in equilibrium with the element O": -7.49}, "charges_tried_and_not_held": {"HSE06": {"−1": "an electron lay in the stack's own empty states, wholly or in part"}, "r²SCAN": {"−1": "an electron lay in the stack's own empty states, wholly or in part"}}, "agreement_of_the_functionals": {"formation_energies_of_one_sign": "1 of 1"}, "run_times": ["r²SCAN relaxation in our DFT code, 7 runs (270 atoms): 71 to 265 s each on 16 vCPUs (AMD EPYC, AMD EPYC 9755, Intel Xeon, Intel Xeon 6975P-C).", "search of the defect's forms with the learned potential PET-MAD, 2 runs (270 atoms): 322 to 354 s each on 16 vCPUs (AMD EPYC).", "r²SCAN single point with a search for lower states in our DFT code, 2 runs (270 atoms): 135 to 325 s each on 16 vCPUs (AMD EPYC, Intel Xeon).", "r²SCAN rough single points on the proposed forms in our DFT code, 4 runs (270 atoms): 32 to 241 s each on 16 vCPUs (AMD EPYC, AMD EPYC 9755, Intel Xeon).", "relaxations with a learned potential, and not DFT, 2 runs (270 atoms): 11 to 16 s each on one shared H100.", "HSE06 relaxation in our DFT code (270 atoms): 19 s on one H200.", "HSE06 single point with a search for lower states in our DFT code (270 atoms): 35 s on one H200.", "HSE06 relaxation in our DFT code, 2 runs (270 atoms): 408 to 918 s each on 16 vCPUs (AMD EPYC 9755, Intel Xeon 6975P-C).", "HSE06 relaxation in our DFT code (270 atoms): 464 s on 32 vCPUs (AMD EPYC).", "HSE06 single point with a search for lower states in our DFT code (270 atoms): 1,331 s on 32 vCPUs (Intel Xeon).", "HISS single point with a search for lower states in our DFT code, 2 runs (270 atoms): 51 to 63 s each on one H100.", "TASK single point with a search for lower states in our DFT code (270 atoms): 13 s on one H100.", "TASK single point with a search for lower states in our DFT code (270 atoms): 129 s on 16 vCPUs (AMD EPYC).", "r²SCAN relaxation in our DFT code (270 atoms): 13 s on one H100.", "HSE06 relaxation in our DFT code (540 atoms): 555 s on 60 vCPUs (Intel Xeon).", "HSE06 relaxation in our DFT code (540 atoms): 39 s on one H100."]}